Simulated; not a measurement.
{"formula": "ZnO", "space_group": "R3m", "property": "elastic stiffness", "method": {"name": "r²SCAN, from the stresses under strains of about 1% with the atoms relaxed, at 0 K", "program": "dft", "known_error": "In our tests of r²SCAN on semiconductors and insulators without moments, the bulk modulus was typically 6% from the measured one (167 crystals), and the shear modulus 4%, mostly too high (57)."}, "notes": ["The constants are the independent ones, in Voigt's notation, with x along a and y in the plane of a and b.", "The first three moduli are a polycrystal's, as Hill's means of Reuss's and Voigt's bounds, and they give the sound speeds and the Debye temperature. The hydrostatic bulk modulus is a single crystal's, in the limit of zero pressure. The minimum conductivity is Cahill's estimate of what vibrations alone would carry in the same solid fully disordered, at high temperature, and isn't the crystal's.", "An elastically stable crystal can still have unstable vibrations.", "The remaining notes are on the crystal's structure and ground state.", "The gap of an oxide of Zn, Cd, In or tetravalent Sn in r²SCAN is often half the real one."], "values": {"bulk_modulus_GPa": 150, "shear_modulus_GPa": 41.8, "young_modulus_GPa": 115, "poisson_ratio": 0.37, "elastically_stable": true, "elastic_constants_GPa": {"C11": 212, "C12": 129, "C13": 110, "C33": 228, "C44": 37.0, "C14": 7.7}, "density_g_per_cm3": 5.72, "hydrostatic_bulk_modulus_GPa": 150, "bulk_modulus_bounds_GPa": [150, 150], "shear_modulus_bounds_GPa": [40.4, 43.1], "universal_anisotropy_index": 0.33, "bulk_over_shear_modulus": 3.59, "young_moduli_along_x_y_z_GPa": [118, 118, 157], "linear_compressibilities_along_x_y_z_per_TPa": [2.21, 2.21, 2.25], "longitudinal_sound_speed_km_per_s": 6.0, "transverse_sound_speed_km_per_s": 2.7, "mean_sound_speed_km_per_s": 3.05, "debye_temperature_K": 398, "minimum_lattice_thermal_conductivity_W_per_m_K": 1.2}, "measured": ["Measured on ZnO (P63mc): Debye temperature 416 K.", "Measured on ZnO (wurtzite, P63mc): Debye temperature 416 K (calorimetric, low-temperature limit).", "Measured on ZnO (wurtzite, P63mc): Poisson's ratio 0.356 (single crystal, average computed from measured stiffnesses).", "Measured on ZnO (zincite, P63mc): Poisson's ratio 0.357 (polycrystal, 298 K, 99% dense, ultrasonic interferometry).", "Measured on ZnO (P63mc): Poisson's ratio 0.34.", "Measured on ZnO (P63mc): Young's modulus 125 GPa (polycrystal, 298 K).", "Measured on ZnO (P63mc): Young's modulus 120 GPa (303 K).", "Measured on ZnO (P63mc): Young's modulus 123 GPa (298 K, isotropic average from single-crystal elastic constants).", "Measured on ZnO (wurtzite (B4), P63mc): bulk modulus 144 GPa (ultrasonic pulse technique).", "Measured on ZnO (wurtzite, P63mc): bulk modulus 142.4 GPa.", "Measured on ZnO (zincite, P63mc): bulk modulus 141.1 GPa (adiabatic).", "Measured on ZnO (zincite, P63mc): density 5.68 g/cm³ (from specific gravity).", "Measured on ZnO (hexagonal, P63mc): density 5606 kg/m³ (293 K).", "Measured on ZnO (zincite, P63mc): density 5.68 g/cm³ (specific gravity).", "Measured on ZnO (zincite, P63mc): longitudinal speed of sound 6.4 km/s.", "Measured on ZnO (P63mc): longitudinal speed of sound 6.4 km/s (300 K).", "Measured on ZnO (wurtzite, P63mc): shear modulus 44 GPa (ceramic).", "Measured on ZnO (zincite, P63mc): shear modulus 44.2 GPa (polycrystal, 298 K, 99% dense, ultrasonic interferometry).", "Measured on ZnO (P63mc): transverse speed of sound 3 km/s.", "Measured on ZnO (P63mc): transverse speed of sound 2.73 km/s (303 K).", "Measured on ZnO (P63mc): transverse speed of sound 2835 m/s (ceramic, microwave sintered, extrapolated to zero porosity, ultrasonic velocity)."], "structure": {"cell": {"a": 3.229, "c": 23.531}, "sites": [["Zn", "3a", 0, 0, 0], ["Zn", "3a", 0, 0, 0.2221], ["Zn", "3a", 0, 0, 0.4444], ["O", "3a", 0, 0, 0.0839], ["O", "3a", 0, 0, 0.3062], ["O", "3a", 0, 0, 0.5283]], "relaxed_in": "r²SCAN", "starting_structure": "a calculated one from the Open Quantum Materials Database"}, "ground_state": {"method": "r²SCAN", "program": "dft", "energy_above_hull_meV_per_atom": 0, "magnetic_order": "none"}, "run_times": {"this_property": ["r²SCAN relaxation in a fixed cell for the elastic constants, 4 runs (6 atoms, 338 k-points, 4 steps): 19 to 22 s each on 4 vCPUs (AMD EPYC), summing to 81 s."]}}